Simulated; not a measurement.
{"formula": "Ba2Fe(BO3)2", "space_group": "P-1", "property": "relaxed structure and formation energy", "method": {"name": "r²SCAN+U (U = 2.5 eV on Fe)", "program": "dft", "known_error": "On oxides and halides with a U in our tests, it missed measured formation enthalpies by 0.03 eV per atom and volumes by 1% on average. Its competing phases and elements may have used any of our builds. Put on one zero, their energies agreed within 0.13 meV per atom in nine of ten, but about one magnetic run in fifty ended in another state."}, "notes": ["A learned potential took the relaxation's first steps, and DFT finished it. No distortion of lower symmetry was looked for, except any that an order of spins or orbitals brings, so the crystal may be unstable against one.", "The hull is built from a list of measured and predicted phases of these elements, in the same method. Most of those were relaxed by a learned potential and then loosely by DFT, which in a few left the potential's cell as it was.", "The energies of the metals with a U, and of O₂, F₂ and Cl₂, each have a shift that is fitted to measured formation enthalpies.", "A label such as O1 counts that element's sites, in the structure's order.", "The formation energy is relative to bcc Ba, Fe's fitted energy, α-rhombohedral B and O₂'s fitted energy.", "Our list of phases has no other structure of this formula, so none was compared.", "Its gap is called direct or indirect in the zone of the magnetic cell, which is twice as large as the crystal's primitive cell and folds its bands.", "In our tests on oxides, the gap in r²SCAN with a U missed measured ones by 0.5 eV on average, and was about as often too wide as too narrow.", "r²SCAN+U can choose the wrong magnetic order, or give one to a crystal that really has none."], "caution": "Some of these results are doubtful; see the notes after them.", "structure": {"cell": {"a": 5.308, "b": 5.427, "c": 6.29, "alpha": 113.44, "beta": 91.01, "gamma": 118.65}, "sites": [["Ba", "2i", 0.2146, 0.4286, 0.6799], ["Fe", "1a", 0, 0, 0], ["B", "2i", 0.4258, 0.8576, 0.2317], ["O", "2i", 0.2703, 0.9798, 0.7401], ["O", "2i", 0.2711, 0.5467, 0.189], ["O", "2i", 0.2757, 0.0129, 0.2421]], "relaxed_in": "r²SCAN+U (U = 2.5 eV on Fe)", "before_relaxation": {"source": "a calculated one from the Alexandria database", "space_group": "P-1", "cell": {"a": 5.339, "b": 5.506, "c": 6.463, "alpha": 113.93, "beta": 90.78, "gamma": 118.53}, "sites": [["Ba", "2i", 0.2115, 0.4251, 0.6849], ["Fe", "1a", 0, 0, 0], ["B", "2i", 0.4314, 0.8648, 0.2289], ["O", "2i", 0.2629, 0.9708, 0.7383], ["O", "2i", 0.2762, 0.5532, 0.1798], ["O", "2i", 0.2811, 0.0203, 0.2416]]}}, "values": {"formation_energy_eV_per_atom": -2.789, "energy_above_hull_meV_per_atom": 0, "band_gap_eV": 3.4, "gap_is_direct": false, "least_direct_gap_eV": 3.47, "density_g_per_cm3": 5.28, "volume_Å3_per_atom": 12.81, "magnetic_order": "antiferromagnetic", "kind_of_order_is_decided_in_this_method": true, "net_moment_μB_per_formula_unit": 0.0, "dimensions_of_bonding": 3, "is_polar": false, "nearest_neighbours_Å": {"B–O": 1.38, "Fe–O": 2.05, "Ba–O": 2.72}, "neighbours": {"Ba": "10 O (9 at 2.72 to 2.98 and 1 at 3.38 Å) [2 more O at 3.57 to 3.61 Å]", "Fe": "6 O (2 at 2.05, 2 at 2.20 and 2 at 2.31 Å) [FeO₆ octahedron, uneven bonds, angles 87 to 93°]", "B": "3 O (2 at 1.38 and 1 at 1.40 Å)", "O1": "1 B at 1.38 Å, 1 Fe at 2.20 Å (B–O–Fe 132°) and 3 Ba (1 at 2.72, 1 at 2.75 and 1 at 2.85 Å)", "O2": "1 B at 1.38 Å, 1 Fe at 2.31 Å (B–O–Fe 163°) and 4 Ba (3 at 2.76 to 2.98 and 1 at 3.38 Å)", "O3": "1 B at 1.40 Å, 1 Fe at 2.05 Å (B–O–Fe 136°) and 3 Ba (1 at 2.77, 1 at 2.79 and 1 at 2.93 Å)"}, "shortest_distances_of_other_pairs_Å": {"Ba–B": 3.11, "Ba–Fe": 3.47, "Ba–Ba": 3.64}, "lowest_mixture_of_other_formulas": [{"formula": "Ba3Fe(BO3)3", "space_group": "R-3", "share_of_atoms": 0.97, "formation_energy_eV_per_atom": -2.862, "structure_is_by_analogy": true}, {"formula": "Fe", "share_of_atoms": 0.03}], "energy_above_that_mixture_meV_per_atom": -14}, "notes_on_the_results": {"notes": ["Through its 10 O, Ba shares faces with 3 Ba and 2 Fe, edges with 2 Ba, 2 Fe and 3 B, and corners with 8 Ba and 4 B. Through its 6 O, Fe shares faces with 4 Ba, edges with 4 Ba, and corners with 6 B. Through its 3 O, B shares edges with 3 Ba, and corners with 4 Ba and 3 Fe.", "The lowest calculated mixture of competing phases rests on the fitted energy of Fe, with which that metal's compounds are usually off by 0.1 eV for each of its atoms, and seldom by over 0.3. Alloys and other metal-rich compounds of Fe are left out in r²SCAN+U, and one of them might lower the mixture.", "Occupations of the d shells' natural orbitals, out of 1 for each spin, with U = 2.5 eV on Fe: Fe, majority 1.00 × 3, 0.99 × 2 and minority 0.99, 0.12, 0.06, 0.04, 0.03.", "The electrons with a U may settle in several states, and this is the lowest that a search found in this cell."]}, "run_times": {"relaxation_and_ground_state": ["The learned potential PET-OMat, first guess at the structure, which DFT may not use (11 atoms): 11 s on 4 vCPUs (AMD EPYC).", "r²SCAN+U single point, 9 runs: from 10 s (11 atoms, 80 k-points, light settings) to 33 s (11 atoms, 80 k-points, spin-polarised) on 4 vCPUs (AMD EPYC), summing to 3.1 min.", "r²SCAN+U single point, 8 runs (22 atoms, spin-polarised): from 9 s (40 k-points, light settings) to 31 s (168 k-points) on 16 vCPUs (AMD EPYC), summing to 1.8 min.", "r²SCAN+U search for the lowest filling of the orbitals, 2 runs (spin-polarised, light settings): 20 s (11 atoms, 3×3×3 k-mesh) and 30 s (22 atoms, 12 k-points) on 4 vCPUs (AMD EPYC).", "r²SCAN+U relaxation, 3 runs (11 atoms, spin-polarised): from 23 s (336 k-points, 2 steps) to 26 s (80 k-points, 9 steps) on 16 vCPUs (AMD EPYC), summing to 73 s.", "r²SCAN+U single point with band energies, 2 runs (22 atoms, 168 k-points, spin-polarised): 40 s (bands at 89 k-points) and 48 s (bands at 147 k-points) on 16 vCPUs (AMD EPYC).", "Together these used 88 vCPU-minutes."]}}